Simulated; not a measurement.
{"formula": "Rb3Sb2Br9", "space_group": "P2_1/c", "property": "point defect", "of": {"defect": "Br vacancy", "site": ["Br", "4e", 0.1841, 0.7009, 0.6086]}, "method": {"name": "HSE06 supercell at one k-point, with the atoms held where r²SCAN+rVV10 left them after a search in PBEsol, and corrected for its size", "program": "VASP 6.6.1, with our DFT code for the band gap and the permittivities, and pydefect 0.10.1 for the correction", "known_error": "Seven anion vacancies' levels were 0.5 eV from measured ones on average."}, "notes": ["The remaining notes are on the crystal's structure and ground state.", "The gap of a halide in r²SCAN+rVV10 is typically 25 to 35% too narrow, by our tests.", "With spin–orbit coupling a gap in r²SCAN+rVV10 is usually too narrow, so it needn't be nearer the real one than the gap without."], "caution": "Some of these results are doubtful; see the notes after them.", "values": {"host_band_gap_eV": 2.76, "stable_charges": [1, 0, -1], "transition_levels": [{"charges": "+1/0", "above_valence_band_eV": 1.52, "below_conduction_band_eV": 1.23}, {"charges": "0/-1", "above_valence_band_eV": 2.09, "below_conduction_band_eV": 0.67}]}, "structure": {"cell": {"a": 13.601, "b": 7.556, "c": 23.527, "beta": 124.83}, "sites": [["Rb", "4e", 0.0469, 0.0262, 0.3969], ["Rb", "4e", 0.3062, 0.5216, 0.7758], ["Rb", "4e", 0.38, 0.0182, 0.0639], ["Sb", "4e", 0.1761, 0.5071, 0.3429], ["Sb", "4e", 0.3179, 0.5065, 0.1547], ["Br", "4e", 0.0529, 0.6781, 0.7563], ["Br", "4e", 0.0935, 0.5642, 0.4204], ["Br", "4e", 0.1427, 0.1987, 0.5588], ["Br", "4e", 0.1841, 0.7009, 0.6086], ["Br", "4e", 0.2428, 0.0735, 0.7465], ["Br", "4e", 0.2942, 0.2148, 0.4132], ["Br", "4e", 0.3711, 0.7068, 0.4227], ["Br", "4e", 0.4028, 0.5566, 0.0774], ["Br", "4e", 0.477, 0.1942, 0.2207]], "relaxed_in": "r²SCAN+rVV10", "starting_structure": "a calculated one from the Materials Project"}, "ground_state": {"method": "r²SCAN+rVV10", "program": "our DFT code", "energy_above_hull_meV_per_atom": 0, "magnetic_order": "none"}, "notes_on_the_results": {"notes": ["Charges from +1 to −1 were calculated, in a supercell of 112 atoms whose images lie 15.1 Å apart. There, at one mean-value k-point, away from Γ, VASP relaxed seven defect structures with PBEsol, and then, with r²SCAN+rVV10, the best at each charge that the defect held. A relaxation stops, often at its first step in the second functional, once it is predicted to gain under 4 meV more in the first or 8 meV in the second, and that gain is counted. One that runs out of steps may have up to 50 meV left. The size correction (after Kumagai and Oba) uses a static permittivity taken as 9.6 to 10.5 by axis. In our DFT code's perturbation theory with r²SCAN a polar vibration is too near zero in frequency to fix the permittivity, and that vibration is taken as real and very soft. Of three sites it is on the one that is lowest at a charge of +1, by 0.01 and 0.17 eV in PBEsol. Its other charges were started only there, and on another site its levels may differ. Of the nine sites that Br has, only three were calculated.", "VASP then ran HSE06 on three of the defect's structures and on the perfect cell, with the atoms held. Those are the states that were stable in r²SCAN or might become so, and the hybrid hasn't tested any other charge. The valence-band top is the perfect cell's highest level, moved by r²SCAN's step from its k-point to the true top, and the gap of 2.8 eV is HSE06's by our DFT code. These values leave out spin–orbit coupling, which narrows the ground state's gap by 0.19 eV.", "As the Fermi level rises through the gap, the defect's charge goes from +1 to 0, then −1. (+1/0) lies 1.52 eV above the valence-band top and 1.23 eV below the conduction-band bottom. (0/−1) lies 2.09 eV above the valence-band top and 0.67 eV below the conduction-band bottom.", "Counting from the valence-band top, the study from r²SCAN+rVV10's energies, in the same gap, has (+1/0) at 1.37 eV; (0/−1) at 2.04 eV.", "At a charge of +1, its nearest Sb (at first 2.67 Å away) moves about 0.05 Å outwards. At a charge of 0, with one unpaired electron and 73% of the atoms' spin on one Sb, its nearest Sb (at first 2.67 Å away) moves about 0.3 Å inwards. At a charge of −1, its nearest Sb (at first 2.67 Å away) moves about 0.4 Å inwards.", "HSE06 often makes so wide a gap too narrow, by a few tenths of an eV or, in the widest, by over 2 eV, so levels may lie further from one edge or both than is given, and one just inside the true gap may be missed.", "The remaining notes are on the crystal's structure and ground state.", "The ground state's band edges weren't searched for again with spin–orbit coupling, so its gap with that may be too wide."]}, "run_times": {"this_property": ["Our DFT code, r²SCAN single point, 2 runs (56 atoms): 8 s (6 k-points) and 31 s (24 k-points) on 16 vCPUs.", "Our DFT code, r²SCAN single point with band energies, 4 runs (56 atoms): from 39 s (12 k-points, bands at 4 k-points) to 89 s (6 k-points, bands at 38 k-points) on 16 vCPUs, summing to 4.0 min.", "Our DFT code, HSE06 single point with band energies (56 atoms, 4 k-points, bands at 1 k-point): 34 min on 32 vCPUs (Intel Xeon).", "Our DFT code, r²SCAN DFPT Γ-point phonons, permittivity and Born charges with their ground state (56 atoms, 8 k-points, further k-points of its own for the field's response): 15 min on 16 vCPUs (Intel Xeon).", "pydefect, finite-size charge corrections, 8 runs: 2 to 3 s each on 4 vCPUs, summing to 17 s.", "Its runs, timed or not, include those on the perfect crystal, and the semilocal search for the defect's structures."]}}